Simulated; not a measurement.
{"step": "Ti(N(CH3)2)2Cl2* → Ti(N(CH3)2)Cl2* + N(CH3)2*", "face": "TiN(100)", "about": "Part of a network of reactions for the thermal atomic layer deposition of TiN on itself. The slab was cut from the crystal at rev-vdW-DF2's lattice (a = 4.230 Å), and is 6.4 Å thick, with its lowest 50% of atoms held and N and Ti outermost. In rev-vdW-DF2 it had the lowest surface energy of 6 endings with the film's own formula, of 6 low-index faces that aren't polar, each in its smallest cell. In rev-vdW-DF2's tests of this slab with Cl, CO and an adatom, a finer k-mesh than the energies' moved an energy of adsorption by up to 0.03 eV (1.4%), a wider cell (where the site was the same) by 0.010 eV (0.5%), and more held layers by 0.12 eV (6.2%), where the percentages are of those energies' mean size. Its low work function can bring the program's warning of density in the vacuum, but 7.5 Å more vacuum moved the energies of NH₃, NH₂ and Br by under 0.001 eV (0.1% of their binding). Vibrations are taken on a rigid slab, so by the reduced mass the stretch of a bond to one of its N, other than H's, can be a quarter or more too low.", "method": "Plane-wave PAW DFT in our DFT code. rev-vdW-DF2 made the structures and vibrations, from starts that learned potentials proposed, and r²SCAN+rVV10, optB88-vdW and RPBE are single points on those structures. optB88-vdW is close kin to rev-vdW-DF2, so their agreement shows little, and RPBE has no dispersion, so it binds large fragments too weakly. A star marks what is adsorbed. Each fragment is alone in its cell on a clean face, where a film that grows is crowded and rough. Energies are electronic, with no zero-point energy unless they say so. The slab is Ti48N48, with its lowest 48 atoms held, in a cell of 1.07 nm² by 25 Å, with a dipole correction. Its k-mesh is 2×2 shifted for structures and 3×3 for energies, which are extrapolated from a Gaussian smearing of 0.2 eV. Each energy had a search for lower electronic states. rev-vdW-DF2's also tested for a magnet, and the other methods have spin only where it found one. Wavenumbers are with the slab held still, so by the reduced mass the stretch of a bond to one of its atoms is too low, by up to about half where that atom is much the lighter. Reactants and products are each at their lowest found, and apart, from runs that aren't among those timed here. For a metal complex that any cycle doses, a whole silane, H2, O2, O3 and N2O, that is only among the forms in which it lands from the gas. Free molecules and solids were relaxed in rev-vdW-DF2 too, in cells and meshes of their own, and each method has one cutoff for them and the slab. Atoms count as bonded within 1.22 times the sum of their covalent radii plus 0.1 Å, and hollows of different stacking aren't told apart.", "search": "The learned potential PET-MAD began 18 scans and 40 guesses with the bonds half made, and refined the lowest, which it also tried at 24 other places. Another learned potential climbed from 32 copies of the lowest tops. DFT tried 1 of the lowest paths, and a lower one may exist. Moves between sites and conformers are taken to be faster than the step. One calculator jumped between all these structures, which is the likely cause of any warning on its trajectory's energy.", "known_errors": ["Against 15 barriers of small molecules on Ru, Rh, Ir and NiAl, derived from measurements (three are those of functionals that match molecular beams, one of them RPBE), the mean absolute error was 0.41 eV (46% of the mean size) in rev-vdW-DF2, 0.50 (55%) in r²SCAN+rVV10, 0.35 (39%) in optB88-vdW and 0.16 (18%) in RPBE. On average rev-vdW-DF2 put the 7 from the gas 0.56 eV (77%) too low, the 5 splittings on the surface 0.29 eV (31%) too low and the 3 recombinations 0.28 eV (22%) too high. In rev-vdW-DF2, 29 differences between them of over 0.2 eV (0.87 on average) were 58% off, and 86% had the right sign. So rev-vdW-DF2 missed our pass mark (0.2 eV and 25%, with differences under 50% off and 85% right in sign). RPBE met it. Trends between faces are barely tested. No measured case had a halogen, a precursor or a large ligand, or was on Mo or a silicide.", "In all 26 whole reactions that were checked against tabulated enthalpies (of metal halides, carbonyls and RuO₄), all four methods put the way from the gaseous precursor to the film too far uphill, by a mean 1.6 to 1.9 eV a molecule (47% to 57% of the mean size). Their spread doesn't show this error, and how it's shared among the steps is unknown.", "A random 162 steps were searched again on PET-MAD alone, about three times as hard and from another seed. In rev-vdW-DF2 its top was over 0.1 eV lower (about 14% of a typical barrier) in 24, and that much higher in 11. Only 10 of the lower ones were converged saddles that lead to the products, and those were at most 0.5 eV lower.", "As a test of the program alone, VASP made r²SCAN+rVV10 single points on the same structures for 1099 steps of smaller fragments without spin. Its barriers differed from our DFT code's by a mean 0.004 eV (0.6% of their mean size), and by at most 0.03."], "outcome": "The top is a saddle that was converged on DFT's forces, with a negative curvature along its mode. DFT relaxations from its two sides gave the structures before and after it. Those could stop at 0.05 eV/Å, so either may be a shelf and no true minimum.", "top_above_the_reactants_eV": {"rev-vdW-DF2": 1.63, "r²SCAN+rVV10": 1.75, "optB88-vdW": 1.62, "RPBE": 1.51, "range": "0.24 eV, 15% of their mean size (0.13 eV without RPBE)"}, "top_above_the_free_molecule_eV": {"rev-vdW-DF2": -1.75, "r²SCAN+rVV10": -2.18, "optB88-vdW": -2.0, "RPBE": 0.86, "range": "3.04 eV, 179% of their mean size (0.43 eV without RPBE)", "signs": "differ, but only by RPBE's"}, "reaction_energy_eV": {"rev-vdW-DF2": 1.1, "r²SCAN+rVV10": 1.2, "optB88-vdW": 1.1, "RPBE": 0.57, "range": "0.63 eV, 63% of their mean size (0.10 eV without RPBE)", "signs": "agree"}, "rates": {"about": "By transition-state theory, at kT/h over the highest in free energy of the top and the two sides, with no tunnelling, diffusion or count of equivalent paths. Where two fragments meet, a constant is per site, and is to be multiplied by both coverages. The adsorbate's atoms vibrate harmonically on a rigid slab, with imaginary modes and those under 50 cm⁻¹ raised to that, which understates the entropy of what is loosely bound.", "°C": [200, 300, 400], "forward": {"rev-vdW-DF2_zero_point_change_to_the_top_eV": -0.06, "rev-vdW-DF2_prefactor_over_the_top_at_300_°C_per_s": "3.2e+13", "log10_rate_constant_per_s": {"rev-vdW-DF2": [-3.3, -0.3, 1.8], "r²SCAN+rVV10": [-4.6, -1.4, 0.9], "optB88-vdW": [-3.2, -0.2, 1.9], "RPBE": [-2.0, 0.8, 2.7], "range": [2.6, 2.2, 1.8], "range_without_RPBE": [1.4, 1.2, 1.0]}}, "backward": {"rev-vdW-DF2_zero_point_change_to_the_top_eV": 0.03, "rev-vdW-DF2_prefactor_over_the_top_at_300_°C_per_s": "1.7e+11", "log10_rate_constant_per_s": {"rev-vdW-DF2": [5.3, 6.3, 7.0], "r²SCAN+rVV10": [5.1, 6.2, 6.9], "optB88-vdW": [5.5, 6.5, 7.1], "RPBE": [1.0, 2.8, 4.0], "range": [4.5, 3.7, 3.1], "range_without_RPBE": [0.4, 0.3, 0.2]}}, "from_the_gas": {"about": "Of an ideal gas that is trapped at every collision, and then either leaves or takes this step, on 15 sites a nm².", "collisions_per_site_and_s_at_10_Pa": [5600.0, 5100.0, 4700.0], "log10_chance_per_collision": {"rev-vdW-DF2": [0.0, 0.0, 0.0], "r²SCAN+rVV10": [0.0, 0.0, 0.0], "optB88-vdW": [0.0, 0.0, 0.0], "RPBE": [-18.4, -16.7, -15.4], "range": [18.4, 16.7, 15.4], "range_without_RPBE": [0.0, 0.0, 0.0]}}}, "in_rev-vdW-DF2": {"apart": {"Ti(N(CH3)2)2Cl2*": "Ti to 1 N and 4 Ti; N to 1 Ti (×2); Cl to 1 Ti (×2)", "Ti(N(CH3)2)Cl2*": "Ti to 1 N and 4 Ti; N to 1 Ti; Cl to 1 Ti (×2)", "N(CH3)2*": "N to 1 Ti"}, "along_the_path": {"before": {"eV_against_the_top_on_the_structures_mesh": -1.64, "parting_Ti1–N15_Å": 2.21, "bonded": "Ti to 1 N and 4 Ti; N to 1 Ti (×2); Cl to 1 Ti (×2)"}, "top": {"eV_against_the_top_on_the_structures_mesh": 0.0, "parting_Ti1–N15_Å": 3.59, "bonded": "Ti to 1 N and 4 Ti; N to 1 Ti; N to 2 Ti; Cl to 1 Ti (×2)"}, "after": {"eV_against_the_top_on_the_structures_mesh": -0.53, "parting_Ti1–N15_Å": 4.87, "bonded": "Ti to 1 N and 4 Ti; N to 1 Ti (×2); Cl to 1 Ti (×2)"}}, "at_the_top": {"bonds_to_the_slab_Å": {"Ti1–N(s)": [1.95], "Ti1–Ti(s)": [2.78, 2.97, 3.06, 3.22], "N6–Ti(s)": [2.24], "N15–Ti(s)": [2.31, 2.49], "Cl20–Ti(s)": [2.73], "Cl21–Ti(s)": [2.61]}, "own_bonds_Å": {"Ti1–N6": 2.05, "C2–N6": 1.47, "N6–C7": 1.47, "C11–N15": 1.46, "N15–C16": 1.46, "Ti1–Cl20": 2.33, "Ti1–Cl21": 2.33}, "bader_charge_e": -0.85, "bader_charges_e": {"Ti1": 1.65, "C2": 0.3, "N6": -1.15, "C7": 0.3, "C11": 0.33, "N15": -1.11, "C16": 0.33, "Cl20": -0.68, "Cl21": -0.67}, "work_function_eV": {"clean": 3.17, "with_it": 3.47}, "d_band_centre_of_the_bonded_atoms_when_clean_eV": 0.79, "largest_move_of_a_slab_atom_Å": 0.23, "wavenumbers_cm-1": "94i 66 81 87 109 119 127 136 147 181 190 203 206 217 236 244 262 275 286 301 336 352 359 388 403 475 519 892 907 1009 1012 1058 1063 1087 1092 1102 1107 1168 1203 1368 1369 1385 1393 1403 1413 1416 1430 1435 1444 1447 1456 2830 2832 2847 2853 2864 2884 2902 2907 2929 2988 3037 3063", "structure_Å": "Ti1 0.00 0.00 2.01; C2 2.82 -0.81 2.77; H3 3.87 -0.70 2.45; H4 2.82 -0.78 3.88; H5 2.44 -1.78 2.45; N6 2.02 0.30 2.22; C7 2.57 1.54 2.77; H8 2.05 2.42 2.37; H9 2.48 1.57 3.87; H10 3.65 1.61 2.53; C11 -4.02 -0.96 2.77; H12 -4.95 -0.74 3.33; H13 -3.25 -1.24 3.51; H14 -4.21 -1.86 2.15; N15 -3.59 0.17 1.95; C16 -3.60 1.34 2.83; H17 -3.25 2.24 2.30; H18 -4.63 1.53 3.19; H19 -2.97 1.22 3.73; Cl20 -0.24 -2.22 2.66; Cl21 -0.58 2.18 2.56; Ti(s) -0.68 2.03 -0.05; Ti(s) 1.88 0.29 -0.02; Ti(s) -2.48 -0.48 0.03; Ti(s) 0.11 -2.27 -0.04; N(s) -0.28 -0.11 0.09; Ti(s) -4.81 1.06 -0.03"}}, "run_times": ["a search for a fragment's poses with the learned potential PET-MAD (117 atoms): 1,546 s on 16 vCPUs (AMD EPYC).", "a search for a step's saddles with the learned potential PET-MAD (117 atoms): 4,992 s on 16 vCPUs (Intel Xeon).", "rev-vdW-DF2 search for a saddle and its ends in our DFT code, with the learned potential PET-MAD choosing the steps (117 atoms): 1,134 s on 16 vCPUs (Intel Xeon).", "rev-vdW-DF2 relaxation of a slab in our DFT code (96 atoms): 72 s on 16 vCPUs (Intel Xeon).", "rev-vdW-DF2 single point on a slab in our DFT code, with a search for lower electronic states, 3 runs (96 to 117 atoms): 53 to 702 s each on 16 vCPUs (AMD EPYC, Intel Xeon).", "r²SCAN+rVV10 single point on a slab in our DFT code, with a search for lower electronic states, 2 runs (96 to 117 atoms): 141 to 261 s each on 16 vCPUs (AMD EPYC).", "optB88-vdW single point on a slab in our DFT code, with a search for lower electronic states, 2 runs (96 to 117 atoms): 53 to 85 s each on 16 vCPUs (AMD EPYC).", "RPBE single point on a slab in our DFT code, with a search for lower electronic states, 2 runs (96 to 117 atoms): 125 to 185 s each on 16 vCPUs (Intel Xeon).", "searches for saddles and their ends with a learned potential, and not DFT (117 atoms): 33 s on one shared H100.", "rev-vdW-DF2 force constants of an adsorbate by finite differences in our DFT code, 4 runs (117 atoms): 647 to 1,770 s each on 16 vCPUs (AMD EPYC, Intel Xeon)."]}